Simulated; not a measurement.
{"formula": "Ba2BeH6", "space_group": "P-3m1", "property": "relaxed structure and formation energy", "method": {"name": "r²SCAN", "program": "dft", "known_error": "On compounds other than oxides and halides in our tests, it missed measured formation enthalpies by 0.06 eV per atom and volumes by 1.6% on average. Its competing phases and elements may have used any of our builds. Put on one zero, their energies agreed within 0.13 meV per atom in nine of ten, but about one magnetic run in fifty ended in another state."}, "notes": ["A learned potential took the relaxation's first steps, and DFT finished it. No distortion of lower symmetry was looked for, except any that an order of spins or orbitals brings, so the crystal may be unstable against one.", "The hull is built from a list of measured and predicted phases of these elements, in the same method. Most of those were relaxed by a learned potential and then loosely by DFT, which in a few left the potential's cell as it was.", "The formation energy leaves out zero-point energy, which matters with so much hydrogen.", "The formation energy is relative to bcc Ba, hcp Be and H₂ molecules.", "Our list of phases has no other structure of this formula, so none was compared.", "The gap in r²SCAN is typically 20 to 30% too narrow, by our tests."], "values": {"formation_energy_eV_per_atom": -0.467, "energy_above_hull_meV_per_atom": 97, "cohesive_energy_eV_per_atom": 2.9, "band_gap_eV": 2.56, "gap_is_direct": false, "least_direct_gap_eV": 3.09, "density_g_per_cm3": 4.33, "volume_Å3_per_atom": 12.36, "magnetic_order": "none", "dimensions_of_bonding": 3, "is_polar": false, "nearest_neighbours_Å": {"Be–H": 1.68, "Ba–H": 2.68}, "neighbours": {"Ba": "12 H (9 at 2.68 and 3 at 2.96 Å) [BaH₁₂ anticuboctahedron]", "Be": "6 H at 1.68 Å [BeH₆ octahedron, angles 87 to 93°]", "H": "1 Be at 1.68 Å and 4 Ba (3 at 2.68 and 1 at 2.96 Å)"}, "shortest_distances_of_other_pairs_Å": {"Ba–Be": 3.29, "Ba–Ba": 3.76}, "lowest_mixture_of_other_formulas": [{"formula": "BaBeH4", "space_group": "Pnma", "share_of_atoms": 0.667, "formation_energy_eV_per_atom": -0.528, "structure_is_by_analogy": true}, {"formula": "BaH2", "space_group": "Pnma", "share_of_atoms": 0.333, "formation_energy_eV_per_atom": -0.637, "structure_is_from": "the Materials Project"}], "energy_above_that_mixture_meV_per_atom": 97}, "structure": {"cell": {"a": 5.32, "c": 4.537}, "sites": [["Ba", "2d", "1/3", "2/3", 0.2604], ["Be", "1a", 0, 0, 0], ["H", "6i", 0.1525, 0.8475, 0.7988]], "relaxed_in": "r²SCAN", "before_relaxation": {"source": "a guess, made by putting other elements into another crystal's structure, and relaxing or resizing it with learned potentials", "space_group": "P-3m1", "cell": {"a": 5.356, "c": 4.482}, "sites": [["Ba", "2d", "1/3", "2/3", 0.2603], ["Be", "1a", 0, 0, 0], ["H", "6i", 0.152, 0.848, 0.795]]}}, "notes_on_the_results": {"notes": ["Through its 12 H, Ba shares faces with 8 Ba and 3 Be, and corners with 6 Ba and 3 Be. Through its 6 H, Be shares faces with 6 Ba, and corners with 6 Ba.", "The relaxed crystal is itself among the listed phases, one built by analogy with a form of Ba₂MgH₆.", "No moments survive from a start with parallel spins.", "The band gap is indirect, from a point near k = (0.35, 0, 0.07) to K. The least direct gap lies at Γ. Here k is in the reciprocal axes of the conventional cell."]}, "run_times": {"relaxation_and_ground_state": ["The learned potential PET-MAD, first guess at the structure, which DFT may not use (9 atoms): 13 s on 4 vCPUs (Intel Xeon).", "r²SCAN single point, 2 runs (9 atoms): 7 s (384 k-points) and 10 s (5×5×5 k-mesh, spin-polarised) on 4 vCPUs (Intel Xeon).", "r²SCAN relaxation (9 atoms, 5×5×5 k-mesh, 5 steps): 8 s on 4 vCPUs (Intel Xeon).", "r²SCAN single point with band energies, 3 runs (9 atoms, 5×5×5 k-mesh): from 5 s (bands at 45 k-points) to 9 s (bands at 42 k-points) on 4 vCPUs (Intel Xeon), summing to 22 s.", "Together these used 4.0 vCPU-minutes."]}}